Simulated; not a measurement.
{"formula": "CaRh4Ge6", "space_group": "I-42m", "property": "orbital make-up of the electronic states", "method": {"name": "r²SCAN, with Löwdin's projections of the states", "program": "our DFT code", "known_error": "In our tests on 61 crystals, our DFT code and VASP agreed within 0.05 eV on a centre and 1 point on a share nine times in ten, but another choice of orbitals often changes a share by 10 to 60% of itself, and typically moves a centre by 0.1 eV, or by 0.3 for an early metal's d and 0.7 for a metal's p."}, "notes": ["Our DFT code projects the states on free atoms' orbitals, made orthogonal by Löwdin's method, and our own script averages over energy, so counts and shares are approximate.", "A shell's centre is the mean energy of the middle 80% of its filled states, over all its element's atoms, and its marks are the means around their 10% and 90% points. Its count includes its share of the bonds, so a formally empty shell has one too.", "Energies are from the Fermi level, and states are counted down to −12 eV, or −17 for Ge 4s and Ge 4p. A shell may have gaps between its marks, so its centre is a mean and needn't be a level. Weight in a distant band can pull a mark far out, and the centre too.", "Densities of states are of both spins, and are converged to about 5%, except beside narrow peaks and in dips. Those at the Fermi level are averaged over about 0.1 eV, so beside a steep edge they take in its tail.", "The rest of the states lies in shells that aren't named, such as most elements' outer s, or in no orbital, as between the atoms. Most metals' empty p shells aren't projected on, so their neighbours' counts and shares take in part of that weight.", "The empty d shell of Ca is projected on for the shares, and not for the counts.", "The d shell of Ca is wide enough to take in part of the neighbours' states, so its weight at the Fermi level can be too high."], "values": {"filled_shells": {"Rh 4d": {"electrons_per_atom": 8.4, "centre_eV": -3.45, "lower_mark_eV": -6.0, "upper_mark_eV": -1.8}, "Ge 4s": {"electrons_per_atom": 1.5, "centre_eV": -9.06, "lower_mark_eV": -11.1, "upper_mark_eV": -3.9}, "Ge 4p": {"electrons_per_atom": 2.6, "centre_eV": -3.69, "lower_mark_eV": -7.3, "upper_mark_eV": -1.1}}, "states_at_the_fermi_level_per_eV_per_atom": 0.17, "mean_states_per_eV_per_atom_in_ranges_from_the_fermi_level": {"−1.5 to 0 eV": 0.31, "−0.3 to 0 eV": 0.18, "0 to 0.3 eV": 0.23, "0 to 1.5 eV": 0.43}, "shares_at_the_fermi_level_percent": {"Ge 4p": 47, "Rh 4d": 37, "Ge 4s": 6, "Ca 3d": 5, "the rest": 4}, "states_at_the_fermi_level_per_eV_per_atom_of_its_element": {"Ca 3d": 0.1, "Rh 4d": 0.17, "Ge 4s": 0.018, "Ge 4p": 0.15}}, "structure": {"cell": {"a": 6.549, "c": 8.976}, "sites": [["Ca", "2a", 0, 0, 0], ["Rh", "8i", 0.18, 0.18, 0.4142], ["Ge", "4c", 0, 0.5, 0], ["Ge", "8i", 0.1706, 0.1706, 0.6974]], "relaxed_in": "r²SCAN", "starting_structure": "a calculated one from the Open Quantum Materials Database"}, "ground_state": {"method": "r²SCAN", "program": "our DFT code", "energy_above_hull_meV_per_atom": 22, "magnetic_order": "none"}, "notes_on_the_results": {"notes": ["Within 1.5 eV of the Fermi level the density of states, per eV and atom and averaged over about 0.1 eV, is highest (0.65) at +0.95 eV. Within 1.5 eV of the Fermi level it is lowest (0.17) at the Fermi level."]}, "run_times": {"this_property": ["Our DFT code, r²SCAN single point with density of states, 2 runs (11 atoms, 8×8×8 k-mesh, 14×14×14 k-mesh for the density of states): 51 to 61 s each on 16 vCPUs (AMD EPYC).", "Of these, the runs added for the analysis of the shells (methods run: r²SCAN) used 16 vCPU-minutes.", "Of these, the runs added for the analysis of the Fermi level (methods run: r²SCAN) used 14 vCPU-minutes.", "A calculation may also rest on runs that weren't added for it."]}}